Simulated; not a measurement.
{"formula": "InAlF6", "space_group": "R-3", "property": "large polarons", "method": {"name": "r²SCAN, by Fröhlich's model and Feynman's solution of it, from the band masses, the Born charges and the vibrations at Γ", "program": "dft", "known_error": "In our tests on six simple semiconductors and halides, the electrons' coupling lay within 20% of the value that follows from measurements in five (listed by Devreese, arXiv:cond-mat/0004497) and was half of it in CuCl (whose measured phonon we took from memory), and holes, edges of d or f bands and compounds of Pb, Bi or Po weren't tested."}, "notes": ["Spin–orbit coupling is left out. Where an edge is made of the levels of In, other than s levels, it can change that carrier's mass severalfold, and the other values change with the mass.", "Masses are in electron masses, at the polar phonons' energy from each band edge, and α is the Fröhlich coupling. The model leaves out short-range forces, which can trap a carrier whatever its α.", "Here k is in the reciprocal vectors of the cell that is given.", "The remaining notes are on the crystal's structure and ground state.", "The gap of a halide in r²SCAN is typically 25 to 35% too narrow, by our tests."], "values": {"electron_frohlich_coupling": 3.53, "electron_polaron_binding_meV": 217, "electron_polaron_mass_m_e": 1.3, "hole_frohlich_coupling": null, "hole_polaron_binding_meV": null, "hole_polaron_mass_m_e": null, "mean_longitudinal_polar_phonon_meV": 59}, "structure": {"cell": {"a": 5.067, "c": 13.488}, "sites": [["In", "3a", 0, 0, 0], ["Al", "3b", 0, 0, 0.5], ["F", "18f", 0.027, 0.3944, 0.2441]], "relaxed_in": "r²SCAN", "starting_structure": "a calculated one from the Alexandria database"}, "ground_state": {"method": "r²SCAN", "program": "dft", "energy_above_hull_meV_per_atom": 0, "magnetic_order": "none"}, "notes_on_the_results": {"notes": ["ε∞ is 2.10 and ε₀ is 5.29, and 1/ε∞ − 1/ε₀, as a mean over directions, is 0.288. The longitudinal polar modes that screen most lie between 26 and 89 meV. One mean stands for them only roughly.", "Electrons, at Γ: the conductivity mass is 0.61, and α uses ⟨√m⟩² = 0.61. Summed over the polar modes, α is 3.53, and with a mean phonon of 59 meV the length √(ħ/2mω) is 10.4 Å. The polaron is bound by 217 meV, and its mass is 1.3.", "Holes, at the zone-boundary point k = (0, 0.5, 1): the conductivity mass is 4.7, and α uses ⟨√m⟩² = 5.3. Summed over the polar modes, α is 10.42, and with a mean phonon of 58 meV the length √(ħ/2mω) is 3.5 Å. The polaron is bound by 842 meV, and its mass is 980. By direction and band, the masses run from about 2.8 to 11 or more, so one mass stands for them only roughly. The polaron's binding and mass are unsure, since so strongly coupled a carrier may well trap itself and hop, which a large polaron's model doesn't describe. None of these numbers for the holes counts as a value, since in r²SCAN another valley at a point near k = (0.2, −0.1, 0.07), or a flat stretch of the band, lies within 0.05 eV of their edge, and the model leaves that out."]}, "run_times": {"this_property": ["r²SCAN DFPT Γ-point phonons, permittivity and Born charges with their ground state (8 atoms, 98 k-points, further k-points of its own for the field's response): 11 s on 16 vCPUs (AMD EPYC).", "r²SCAN single point with band energies, 4 runs (8 atoms, 98 k-points): from 5 s (bands at 15 k-points) to 11 s (bands at 189 k-points) on 4 vCPUs (AMD EPYC), summing to 30 s.", "Together these used 4.9 vCPU-minutes."]}}